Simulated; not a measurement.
{"material": "an amorphous solid of 12.0% As, 33.0% Ge, 55.0% Se by atoms", "nominal_atomic_percent": {"As": 12.0, "Ge": 33.0, "Se": 55.0}, "how_its_cells_were_made": "A learned potential (a NEP) cooled 6 melts of about 100 atoms (starting temperature 1200 K) at 0.7 K/ps, under 0.3 GPa, and another, PET-MAD, annealed them. VASP, in r²SCAN+rVV10 without spin, then relaxed each glass's atoms and volume at 0 K. The melts were cooled under a load, which was chosen to bring six trial glasses near their measured densities. So fast a quench leaves more disorder than a real glass has, and the composition may really crystallise or unmix.", "cell": "Number 6 of 6. One cell's values scatter about the glass's.", "atoms_in_the_cell": {"As": 12, "Ge": 33, "Se": 55}, "structure": {"method": "A learned potential's quench, last relaxed in r²SCAN+rVV10 by our DFT code.", "cubic_cell_side_angstrom": 14.296, "positions_angstrom": {"As": [[11.04, 9.13, 10.01], [7.7, 10.9, 4.75], [0.33, 6.11, 13.4], [10.91, 5.24, 9.43], [5.55, 4.74, 7.72], [6.73, 11.83, 10.95], [3.8, 11.86, 6.31], [6.59, 0.02, 11.09], [4.88, 0.94, 12.66], [4.95, 8.34, 5.53], [9.6, 3.27, 8.52], [12.71, 8.37, 11.73]], "Ge": [[8.51, 5.12, 2.71], [12.09, 13.36, 13.43], [10.63, 6.79, 12.23], [9.37, 4.72, 12.78], [5.07, 13.91, 9.24], [1.07, 4.78, 5.88], [5.27, 10.67, 4.67], [4.71, 8.97, 9.3], [2.99, 9.49, 6.44], [4.4, 11.0, 10.73], [8.93, 5.62, 6.23], [2.99, 3.53, 3.44], [1.49, 4.04, 14.16], [13.27, 12.04, 1.73], [7.86, 12.88, 3.31], [3.73, 6.81, 0.23], [1.26, 0.94, 0.94], [4.56, 1.72, 7.98], [8.04, 6.91, 0.98], [13.8, 6.68, 10.3], [2.22, 2.39, 7.55], [10.67, 2.72, 2.46], [6.02, 9.26, 1.7], [4.73, 8.3, 12.81], [9.13, 13.41, 8.66], [0.86, 11.2, 4.0], [10.31, 13.86, 5.79], [13.1, 0.35, 7.97], [12.03, 6.09, 7.39], [12.07, 5.7, 1.14], [11.32, 1.91, 11.73], [6.06, 14.09, 1.11], [13.12, 11.86, 10.39]], "Se": [[5.73, 2.86, 6.22], [10.1, 3.58, 6.09], [13.01, 4.43, 5.98], [8.98, 2.88, 11.34], [10.33, 11.91, 7.05], [2.32, 4.75, 7.93], [2.06, 12.93, 5.12], [2.54, 8.47, 8.51], [7.79, 12.48, 0.97], [11.16, 1.0, 9.2], [8.25, 2.76, 2.72], [11.87, 11.17, 0.04], [2.38, 5.8, 4.21], [10.4, 7.47, 6.3], [10.89, 5.19, 3.31], [1.62, 6.21, 11.34], [3.05, 12.76, 9.87], [10.09, 0.07, 12.88], [1.49, 7.55, 0.61], [13.74, 12.37, 8.18], [9.09, 8.33, 11.17], [10.83, 11.4, 10.86], [12.98, 4.45, 10.33], [1.09, 2.05, 13.0], [12.44, 0.74, 5.73], [11.01, 3.68, 0.01], [0.6, 1.52, 9.02], [6.63, 9.42, 13.7], [0.76, 3.27, 2.05], [5.04, 7.1, 2.17], [1.22, 11.31, 1.64], [7.2, 5.85, 4.7], [3.84, 4.47, 14.18], [6.54, 12.14, 8.51], [0.16, 10.02, 10.8], [4.46, 10.88, 2.43], [1.15, 9.1, 5.02], [13.78, 7.52, 8.05], [12.8, 11.57, 3.98], [5.96, 0.06, 3.48], [7.92, 5.34, 8.44], [8.39, 0.57, 6.71], [5.44, 7.25, 10.8], [10.45, 7.44, 0.36], [8.04, 9.29, 2.98], [3.12, 9.98, 12.46], [1.4, 2.37, 5.26], [7.24, 5.3, 13.6], [13.8, 13.67, 11.82], [13.03, 0.11, 1.17], [5.1, 3.35, 9.66], [4.2, 13.41, 14.08], [6.45, 1.84, 0.01], [10.06, 13.76, 3.42], [6.3, 8.66, 7.5]]}}, "density": {"method": "The volume that VASP's r²SCAN+rVV10 gave after the learned potential's quench.", "known_error": "It was about 4% under the measured density in 32 chalcogenide glasses and films.", "g_per_cm3": 4.34}, "thermal_conductivity": {"method": "Calculated by the harmonic theory of Allen and Feldman, in r²SCAN+rVV10 without spin, by our plane-wave PAW DFT code. That relaxed the cell's atoms again at its volume, to 0.003 eV/Å, and found its force constants by perturbation theory, at 300 eV and Γ. They were interpolated to 4×4×4 wavevectors, with the long-ranged forces of the Born charges. A mode's diffusivity sums its couplings to the others by the heat flux, and we gave that sum's delta function a Gaussian's standard deviation of 0.43 meV, which is four spacings of the lower half of the modes. The modes have Bose–Einstein statistics, and the structure is frozen at every temperature. Anharmonicity, the long free paths of sound waves, any electrons' heat and a film's interfaces are left out.", "known_error": "It usually reads low, and it failed its check on changes. For about 35 chalcogenide glasses and films at room temperature, it gave a median of about 0.75 of the measured value, and 0.6 to 1.15 for eight in ten. Most bulk selenides read about 0.7, as did Ge₂Sb₂Te₅, the best-measured film, while one laboratory's films and two Te-rich glasses mostly read high. It followed the changes among bulk Ge–Ga–Se glasses, but among like tellurides it did worse than assuming none. Other temperatures are unchecked, and many such glasses soften or crystallise below 600 K.", "at_300_k_w_per_m_k": 0.151, "along_x_y_and_z_at_300_k_w_per_m_k": [0.142, 0.146, 0.166], "by_temperature_w_per_m_k": {"100 K": 0.134, "150 K": 0.143, "200 K": 0.148, "250 K": 0.15, "300 K": 0.151, "400 K": 0.153, "500 K": 0.153, "600 K": 0.154}}, "dielectric_response": {"method": "Perturbation theory in r²SCAN+rVV10 by our DFT code, on one shifted k-point, with the ions' part from the harmonic modes at Γ. One soft mode can dominate that part in a cell.", "known_error": "These weren't checked against measurements, and defect levels in a quenched cell's gap can inflate them. In 99 chalcogenide cells the electronic constant was a median 6% above that of a method in VASP, and the static one 9%.", "electronic_dielectric_constant": 7.68, "static_dielectric_constant": 11.8, "mean_born_charges_e": {"As": 0.87, "Ge": 2.07, "Se": -1.43}}, "run_times": ["r²SCAN+rVV10 relaxation, perturbation theory with a field and Allen–Feldman sums in our DFT code (100 atoms): 948 s on 16 vCPUs (AMD EPYC)."]}